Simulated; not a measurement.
{"formula": "La2AgO2", "space_group": "I4/mmm", "property": "electric field gradients and quadrupole couplings", "method": {"name": "r²SCAN", "program": "dft", "known_error": "In our tests on 74 crystals, 83 quadrupole couplings of various elements lay typically 10% from the measured ones, and within 25% four times in five, though small ones can be far off."}, "notes": ["The gradients are for atoms at rest. Vzz is the tensor's principal value of largest size. A coupling is the size of eQVzz/h, for the isotope's tabulated quadrupole moment Q (Stone, IAEA, INDC(NDS)-0833, 2021)."], "caution": "Some of these results are doubtful; see the notes after them.", "structure": {"cell": {"a": 4.131, "c": 12.884}, "sites": [["Ag", "2a", 0, 0, 0], ["La", "4e", 0, 0, 0.3423], ["O", "4d", 0, 0.5, 0.25]], "relaxed_in": "r²SCAN", "starting_structure": "a calculated one from the Alexandria database"}, "values": {"sites": {"Ag": {"Vzz_1e21_V_per_m2": 13.8, "asymmetry": 0.0}, "La": {"Vzz_1e21_V_per_m2": 4.13, "asymmetry": 0.0, "Vzz_axis": "along c", "isotope": "139La", "quadrupole_coupling_size_MHz": 20.6, "highest_NQR_line_MHz": 4.41}, "O": {"Vzz_1e21_V_per_m2": 0.47, "asymmetry": 0.0, "isotope": "17O", "quadrupole_coupling_size_MHz": 0.291, "highest_NQR_line_MHz": 0.087}}}, "ground_state": {"method": "r²SCAN", "program": "dft", "energy_above_hull_meV_per_atom": 0, "magnetic_order": "none"}, "notes_on_the_results": {"notes": ["At Ag and O, a coarser mesh of k-points may change the gradient by up to a quarter, or by 0.04 × 10²¹ V/m² where it is small."]}, "run_times": {"this_property": ["r²SCAN single point with electric field gradients (5 atoms, 4,000 k-points): 8 s on 16 vCPUs (AMD EPYC).", "r²SCAN single point with electric field gradients (5 atoms, 1,728 k-points): 16 s on 4 vCPUs (AMD EPYC).", "Together these used 3.2 vCPU-minutes."]}}